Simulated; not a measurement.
{"formula": "Co21Ge2B6", "space_group": "Fm-3m", "property": "relaxed structure and formation energy", "method": {"name": "r²SCAN", "program": "dft", "known_error": "On magnetic metals in our tests, it missed measured formation enthalpies by 0.08 eV per atom and volumes by 2% on average."}, "notes": ["A learned potential took the relaxation's first steps, and DFT finished it. No distortion of lower symmetry was looked for, except any that an order of spins or orbitals brings, so the crystal may be unstable against one.", "The hull is built from a list of measured and predicted phases of these elements, in the same method. Most of those were relaxed by a learned potential and then loosely by DFT, which in a few left the potential's cell as it was.", "In our tests the cohesive energies of 22 transition metals missed by 0.4 eV per atom on average, and a compound carries its elements' errors in proportion.", "The states at the Fermi level are averaged over about 0.1 eV.", "A label such as Co1 counts that element's sites, in the structure's order.", "Our list of phases has no other structure of this formula, so none was compared.", "r²SCAN puts the magnetic metals Cr, Fe and Co too low in energy beside many of their compounds, so one that has been made can seem unstable, most of all where that element is among its competing phases. In our tests, the formation energies of CoSb, Co₂P, Zr₂Co, HfCo₂, FeGe, FeSi and Cr₃Si lay about 0.1 to 0.2 eV per atom above measured ones, but those of Pt's alloys with Cr or Fe (CrPt₃, FePt, FePt₃ and Fe₃Pt) lay about as far below.", "r²SCAN can give a metal moments that are too large, or that the real one lacks, and can choose the wrong order."], "structure": {"cell": {"a": 10.384}, "sites": [["Co", "4a", 0, 0, 0], ["Co", "32f", 0.3802, 0.3802, 0.3802], ["Co", "48h", 0, 0.1698, 0.1698], ["Ge", "8c", 0.25, 0.25, 0.25], ["B", "24e", 0.2787, 0, 0]], "relaxed_in": "r²SCAN", "before_relaxation": {"source": "a calculated one from the Materials Project", "space_group": "Fm-3m", "cell": {"a": 10.381}, "sites": [["Co", "4a", 0, 0, 0], ["Co", "32f", 0.3802, 0.3802, 0.3802], ["Co", "48h", 0, 0.1697, 0.1697], ["Ge", "8c", 0.25, 0.25, 0.25], ["B", "24e", 0.2787, 0, 0]]}}, "values": {"formation_energy_eV_per_atom": -0.106, "energy_above_hull_meV_per_atom": 27, "cohesive_energy_eV_per_atom": 5.08, "band_gap_eV": 0.0, "states_at_fermi_level_per_eV_per_atom": 0.78, "unenhanced_sommerfeld_coefficient_mJ_per_K2_per_mol_of_atoms": 1.84, "density_g_per_cm3": 8.59, "volume_Å3_per_atom": 9.65, "magnetic_order": "ferromagnetic", "kind_of_order_is_decided_in_this_method": true, "net_moment_μB_per_formula_unit": 24.79, "dimensions_of_bonding": 3, "is_polar": false, "nearest_neighbours_Å": {"Co–B": 2.05, "Co–Ge": 2.34, "Co–Co": 2.36}, "neighbours": {"Co1": "12 Co at 2.49 Å [cuboctahedron]", "Co2": "3 B at 2.05 Å, 1 Ge at 2.34 Å and 9 Co (3 at 2.49 and 6 at 2.57 Å)", "Co3": "2 B at 2.09 Å (155° apart), 10 Co (1 at 2.36, 5 at 2.49 and 4 at 2.57 Å) and 2 Ge at 2.85 Å", "Ge": "16 Co (4 at 2.34 and 12 at 2.85 Å)", "B": "8 Co (4 at 2.05 and 4 at 2.09 Å) [BCo₈ square antiprism]"}, "lowest_mixture_of_other_formulas": [{"formula": "Co", "share_of_atoms": 0.448}, {"formula": "CoB", "space_group": "Pnma", "share_of_atoms": 0.414, "formation_energy_eV_per_atom": -0.287, "structure_is_from": "the Materials Project"}, {"formula": "CoGe", "space_group": "Pnma", "share_of_atoms": 0.138, "formation_energy_eV_per_atom": -0.104, "structure_is_by_analogy": true}], "energy_above_that_mixture_meV_per_atom": 27}, "measured": ["Measured: saturation moment per atom 0.406 μB (tau (Cr23C6 type), per Co atom, extrapolated to 0 K and infinite field)."], "notes_on_the_results": {"notes": ["The formation energy is relative to ferromagnetic fcc Co (lower in r²SCAN than its usual form), diamond Ge and α-rhombohedral B.", "The relaxed crystal is itself among the listed phases, one from the Materials Project, and the Materials Project or the COD lists a sample in its space group."]}, "run_times": {"relaxation_and_ground_state": ["r²SCAN single point, 2 runs (29 atoms): 21 s (6×6×6 k-mesh, light settings) and 70 s (3×3×3 k-mesh, spin-polarised) on 4 vCPUs.", "r²SCAN single point, 8 runs (spin-polarised): from 23 s (29 atoms, 7×7×7 k-mesh) to 6.4 min (29 atoms, 6×6×6 k-mesh, light settings) on 16 vCPUs (AMD EPYC), summing to 14 min.", "r²SCAN single point, 3 runs (spin-polarised, light settings): from 4.3 min to 21 min (both of those: 29 atoms, 6×6×6 k-mesh) on 32 vCPUs, summing to 35 min.", "r²SCAN relaxation, 4 runs (spin-polarised): from 1.9 min (29 atoms, 5×5×5 k-mesh, 5 steps) to 28 min (58 atoms, 72 k-points, 8 steps) on 16 vCPUs, summing to 36 min.", "r²SCAN single point, with its SCF unconverged, 2 runs (spin-polarised, light settings): 3.0 min (58 atoms, 108 k-points) and 8.9 min (29 atoms, 6×6×6 k-mesh) on 16 vCPUs (AMD EPYC).", "r²SCAN single point with band energies (29 atoms, 7×7×7 k-mesh, bands at 47 k-points, spin-polarised): 1.8 min on 16 vCPUs (AMD EPYC).", "Together these used 36 vCPU-hours."]}}